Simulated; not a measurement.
{"formula": "Cs2PuI2Cl4", "space_group": "C2/m", "property": "refractive index and optical absorption", "method": {"name": "r²SCAN+rVV10 by independent particles, moved to HSE06's gap, without excitons, local fields, phonons or spin–orbit coupling", "program": "dft", "known_error": "We have no test on magnets, and in our tests on 54 other crystals with direct gaps over 1.2 eV, it missed the refractive index measured below the gap by 3% on average."}, "notes": ["Spin–orbit coupling, which is left out, splits a partly filled f shell, and may change the gap and this spectrum markedly.", "The onsets share the error of HSE06's gap. We have no test on such magnets, and in our tests on four magnetic dioxides of actinides HSE06 missed the measured gap by 0.3 eV on average.", "The remaining notes are on the crystal's structure and ground state.", "A partly filled 5f shell has several states in r²SCAN, and a calculation can end in one that is up to 0.1 eV per atom above the lowest, with another gap and another ranking of the magnetic orders.", "r²SCAN puts the filled 5f levels of plutonium too high and the empty ones too low, so the real gap may be much wider than r²SCAN's, as it was by 1.5 to 2 eV in our tests of three dioxides.", "r²SCAN+rVV10 can choose the wrong magnetic order, or give one to a crystal that really has none."], "caution": "Some of these results are doubtful; see the notes after them.", "structure": {"cell": {"a": 13.144, "b": 7.888, "c": 7.921, "beta": 125.92}, "sites": [["Cs", "4i", 0.2471, 0, 0.7335], ["Pu", "2a", 0, 0, 0], ["I", "4i", 0.2802, 0, 0.26], ["Cl", "8j", 0.013, 0.2289, 0.247]], "relaxed_in": "r²SCAN+rVV10", "starting_structure": "a calculated one, made by putting other elements into a structure from the Materials Project or the Crystallography Open Database and relaxing it with the learned potential PET-OMat"}, "values": {"refractive_index_at_long_wavelengths": 1.89, "electronic_permittivity": 3.59, "refractive_index_at_589_nm": 2.04, "refractive_index_at_589_nm_by_polarisation": {"along b": 1.95, "at 10° from c": 1.96, "nearly perpendicular to the bc plane": 2.19}, "birefringence_at_long_wavelengths": 0.14, "birefringence_at_589_nm": 0.239, "abbe_number": null, "onset_of_direct_absorption_at_1_per_μm_eV": 2.04, "onset_above_band_gap_eV": 0.13, "onset_of_direct_absorption_at_10_per_μm_eV": 2.99, "direct_absorption_at_589_nm_per_μm": 3.8, "efficiency_of_an_ideal_solar_cell_0.5_μm_thick_by_direct_absorption_percent": 19.0}, "ground_state": {"method": "r²SCAN+rVV10", "program": "dft", "energy_above_hull_meV_per_atom": 21, "magnetic_order": "antiferromagnetic"}, "notes_on_the_results": {"notes": ["Every transition is moved up by 1.06 eV, which makes the least direct gap 2.04 eV, as in HSE06. The band gap in HSE06 is 1.91 eV, and without phonons nothing is absorbed between the two.", "The transition across r²SCAN+rVV10's least direct gap is forbidden or nearly so: its Kane energy 2|p|²/m is under 0.01 eV. No transition at that point up to 3.0 eV higher has a mean Kane energy of 1 eV.", "Some polarisation reaches 1 per μm at 2.04 eV, and at 2.27 eV all of them do, a spread of 0.23 eV. The first polarisation lies at 52° from c and the last along a, 76° apart.", "Up to 9 eV, the mean ε₂, smoothed by 0.1 eV, has 5 peaks, of which the lowest in energy and the most prominent are 1.1 at 3.0 eV, 1.6 at 3.9 eV, 2.1 at 5.7 eV and 4.5 at 8.5 eV.", "Light of 589 nm lies above the direct gap, so the index there is the real part of a complex one, which we haven't tested and which can change fast with the wavelength. The mean index rises by 0.0683 from 656 to 486 nm, for an Abbe number of 15.1, which doesn't count, since the crystal absorbs at or near those wavelengths.", "Sunlight (AM1.5G) offers 16.8 mA/cm² above the band gap of 1.91 eV, of which a film 500 nm thick on a mirror, with no reflection at its front, absorbs 12.9 by direct transitions. With only the radiative loss of a perfect absorber with that gap, a film's efficiency would be 19.0%. That is as uncertain as the absorption near the edge.", "The shift exceeds the gap that it corrects, so the strength of the absorption near the edge is uncertain. Where that absorption is strong, the index is uncertain too, even at long wavelengths. In a magnet one shift for all transitions is crude, and those within an ion's own shell, which colour many such crystals, are missing. With Pu, spin–orbit coupling could lower the edge by anything from almost nothing to about 1.2 eV, and no value from this spectrum is corrected for that. If p, d or f levels of Pu and I form a band edge, spin–orbit coupling mixes them, which can brighten a weak or forbidden transition, though not one that parity forbids, and can shrink the spread between polarisations. r²SCAN+rVV10 misplaces the f levels of Pu, so the transitions from or to them are unreliable.", "The remaining notes are on the crystal's structure and ground state.", "The ground state's moments on plutonium are the spins alone, without the orbital moments that spin–orbit coupling brings. The real moments on plutonium, and their order, may be quite different, or they may vanish."]}, "run_times": {"this_property": ["HSE06 single point with band energies, 2 runs (18 atoms, 15 k-points, bands at 6 k-points, spin-polarised): 15 to 16 min each on 32 vCPUs (Intel Xeon).", "PBEsol+U single point, 2 runs (18 atoms, 4 k-points, spin-polarised): 25 to 30 s each on 4 vCPUs (Intel Xeon).", "PBEsol+U search for the lowest filling of the orbitals (18 atoms, 4 k-points, spin-polarised, light settings): 4.1 min on 4 vCPUs (Intel Xeon).", "r²SCAN+rVV10 single point with independent-particle optics, 2 runs (18 atoms, 64 k-points, spin-polarised): 2.7 min (1 k-point for the optics, 55 empty bands) and 24 min (136 empty bands, k·p interpolation between the k-points) on 16 vCPUs.", "Together these used 24 vCPU-hours."]}}